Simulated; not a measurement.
{"formula": "Mg3VI8", "space_group": "R-3m", "property": "altermagnetism and spin splitting", "method": {"name": "r²SCAN+U+rVV10 (U = 1 eV on V)", "program": "dft", "known_error": "Its classing of a given order agreed with a second analysis for all 137 antiferromagnets in our tests, so it is as sure as the calculated order and structure."}, "notes": ["These values belong to the calculated collinear order, which may well not be the real one, and another order would have others.", "The values leave out spin–orbit coupling.", "The remaining notes are on the crystal's structure and ground state.", "In our tests on five chlorides and bromides, the gap in r²SCAN with a U was up to 1.5 eV too narrow.", "r²SCAN+U+rVV10 can choose the wrong magnetic order, or give one to a crystal that really has none."], "values": {"is_altermagnet": false, "largest_spin_moment_within_a_sphere_μB": 2.7}, "structure": {"cell": {"a": 8.272, "c": 20.619}, "sites": [["Mg", "9d", 0.5, 0, 0.5], ["V", "3b", 0, 0, 0.5], ["I", "6c", 0, 0, 0.2478], ["I", "18h", 0.1645, 0.8355, 0.58]], "relaxed_in": "r²SCAN+U+rVV10 (U = 1 eV on V)", "starting_structure": "a calculated one from the Alexandria database"}, "ground_state": {"method": "r²SCAN+U+rVV10", "program": "dft", "energy_above_hull_meV_per_atom": 1, "magnetic_order": "antiferromagnetic"}, "notes_on_the_results": {"notes": ["In the calculated order, spins are opposed in 2/3 of the V–V pairs at 8.27 Å and in 2/3 at 8.37 Å. The real crystal's pattern can be another.", "It isn't an altermagnet, since a translation takes one spin's atoms to the other's, which makes the two spins' bands the same at every k-point. None of the orders that were searched is one.", "The remaining notes are on the crystal's structure and ground state.", "The crystal's relaxation began in space group C2/m with 12 atoms in the primitive cell, and ended within 0.03 Å of the higher symmetry of space group R-3m.", "The spins lie 8.3 Å or more apart and hardly couple, so they would be paramagnetic at all but the lowest temperatures."]}}